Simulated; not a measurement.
{"formula": "La3Co2Cu4", "space_group": "C2/m", "property": "relaxed structure and formation energy", "method": {"name": "r²SCAN", "program": "dft", "known_error": "On magnetic metals in our tests, it missed measured formation enthalpies by 0.08 eV per atom and volumes by 2% on average. Its competing phases and elements may have used any of our builds. Put on one zero, their energies agreed within 0.13 meV per atom in nine of ten, but about one magnetic run in fifty ended in another state."}, "notes": ["A learned potential took the relaxation's first steps, and DFT finished it. No distortion of lower symmetry was looked for, except any that an order of spins or orbitals brings, so the crystal may be unstable against one.", "The hull is built from a list of measured and predicted phases of these elements, in the same method. Most of those were relaxed by a learned potential and then loosely by DFT, which in a few left the potential's cell as it was.", "In our tests the cohesive energies of 22 transition metals missed by 0.4 eV per atom on average, and a compound carries its elements' errors in proportion.", "The states at the Fermi level are averaged over about 0.1 eV.", "A label such as La1 counts that element's sites, in the structure's order.", "The formation energy is relative to double hcp La, ferromagnetic fcc Co (lower in r²SCAN than its usual form) and fcc Cu.", "Our list of phases has no other structure of this formula, so none was compared.", "r²SCAN puts the magnetic metals Cr, Fe and Co too low in energy beside many of their compounds, so one that has been made can seem unstable, most of all where that element is among its competing phases. In our tests, the formation energies of CoSb, Co₂P, Zr₂Co, HfCo₂, FeGe, FeSi and Cr₃Si lay about 0.1 to 0.2 eV per atom above measured ones, but those of Pt's alloys with Cr or Fe (CrPt₃, FePt, FePt₃ and Fe₃Pt) lay about as far below.", "r²SCAN can give a metal moments that are too large, or that the real one lacks, and can choose the wrong order."], "structure": {"cell": {"a": 10.716, "b": 4.317, "c": 8.155, "beta": 102.27}, "sites": [["La", "2a", 0, 0, 0], ["La", "4i", 0.3359, 0, 0.3403], ["Co", "4i", 0.3906, 0, 0.7228], ["Cu", "4i", 0.0576, 0, 0.3855], ["Cu", "4i", 0.279, 0, 0.9471]], "relaxed_in": "r²SCAN", "before_relaxation": {"source": "a calculated one from the Alexandria database", "space_group": "C2/m", "cell": {"a": 10.838, "b": 4.199, "c": 8.292, "beta": 105.49}, "sites": [["La", "2a", 0, 0, 0], ["La", "4i", 0.3256, 0, 0.3448], ["Co", "4i", 0.3914, 0, 0.7239], ["Cu", "4i", 0.0475, 0, 0.3796], ["Cu", "4i", 0.2796, 0, 0.9399]]}}, "values": {"formation_energy_eV_per_atom": -0.022, "energy_above_hull_meV_per_atom": 123, "cohesive_energy_eV_per_atom": 4.11, "band_gap_eV": 0.0, "states_at_fermi_level_per_eV_per_atom": 0.74, "unenhanced_sommerfeld_coefficient_mJ_per_K2_per_mol_of_atoms": 1.73, "density_g_per_cm3": 7.11, "volume_Å3_per_atom": 20.48, "magnetic_order": "antiferromagnetic", "kind_of_order_is_decided_in_this_method": true, "net_moment_μB_per_formula_unit": 0.0, "dimensions_of_bonding": 3, "is_polar": false, "nearest_neighbours_Å": {"Co–Cu": 2.39, "La–Co": 3.05, "La–Cu": 3.07}, "neighbours": {"La1": "8 Cu (2 at 3.07, 2 at 3.11 and 4 at 3.17 Å) and 4 Co at 3.16 Å", "La2": "4 Co (1 at 3.05, 1 at 3.08 and 2 at 3.21 Å), 8 Cu at 3.08 to 3.23 Å and 1 La at 3.91 Å", "Co": "3 Cu (1 at 2.39 and 2 at 2.44 Å) and 6 La at 3.05 to 3.21 Å", "Cu1": "2 Co at 2.44 Å, 1 Cu at 2.45 Å and 6 La at 3.07 to 3.17 Å", "Cu2": "1 Co at 2.39 Å, 2 Cu at 2.45 Å and 6 La at 3.11 to 3.23 Å"}, "lowest_mixture_of_other_formulas": [{"formula": "LaCu2", "space_group": "P6/mmm", "share_of_atoms": 0.667, "formation_energy_eV_per_atom": -0.195, "structure_is_from": "the Materials Project"}, {"formula": "LaCo3", "space_group": "R-3m", "share_of_atoms": 0.222, "formation_energy_eV_per_atom": -0.036, "structure_is_from": "Alexandria"}, {"formula": "LaCo", "space_group": "P6_3/mmc", "share_of_atoms": 0.111, "formation_energy_eV_per_atom": -0.07, "structure_is_from": "our own calculations"}], "energy_above_that_mixture_meV_per_atom": 123}, "run_times": {"relaxation_and_ground_state": ["The learned potential PET-OMat, first guess at the structure, which DFT may not use (9 atoms): 9 s on 4 vCPUs (AMD EPYC).", "r²SCAN single point, 2 runs (9 atoms): 18 s (60 k-points, spin-polarised) and 18 s (240 k-points, light settings) on 4 vCPUs (AMD EPYC).", "r²SCAN single point, 17 runs (spin-polarised): from 12 s (9 atoms, 240 k-points, light settings) to 55 s (18 atoms, 288 k-points) on 16 vCPUs (AMD EPYC), summing to 8.9 min.", "r²SCAN relaxation, 2 runs (spin-polarised): 27 s (9 atoms, 240 k-points, 8 steps) and 44 s (18 atoms, 108 k-points, 5 steps) on 16 vCPUs (AMD EPYC).", "r²SCAN single point with band energies (18 atoms, 288 k-points, bands at 182 k-points, spin-polarised): 2.1 min on 16 vCPUs (AMD EPYC).", "Together these used 3.3 vCPU-hours."]}}